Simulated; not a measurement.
{"formula": "NaPuCl6", "space_group": "Fm-3m", "property": "band gap", "method": {"name": "HSE06, without phonons or spin–orbit coupling", "program": "dft", "known_error": "We have no test on such magnets, and in our tests on four magnetic dioxides of actinides HSE06 missed the measured gap by 0.3 eV on average."}, "notes": ["Whether the gap is direct is judged in the zone of the magnetic cell, which is twice as large as the crystal's primitive cell and folds its bands.", "Spin–orbit coupling, which is left out, splits a partly filled f shell, and may change this gap markedly.", "The remaining notes are on the crystal's structure and ground state.", "A partly filled 5f shell has several states in r²SCAN, and a calculation can end in one that is up to 0.1 eV per atom above the lowest, with another gap and another ranking of the magnetic orders.", "r²SCAN puts the filled 5f levels of plutonium too high and the empty ones too low, so the real gap may be much wider than r²SCAN's, as it was by 1.5 to 2 eV in our tests of three dioxides.", "r²SCAN+rVV10 can choose the wrong magnetic order, or give one to a crystal that really has none."], "caution": "The crystal's structure or ground state is in some doubt; see the notes after the results.", "structure": {"cell": {"a": 10.535}, "sites": [["Na", "4a", 0, 0, 0], ["Pu", "4b", 0.5, 0.5, 0.5], ["Cl", "24e", 0.2619, 0, 0]], "relaxed_in": "r²SCAN+rVV10", "starting_structure": "a calculated one from the Alexandria database"}, "values": {"band_gap_eV": 2.02, "gap_type": "indirect, but nearly direct", "least_direct_gap_eV": 2.03, "band_gap_with_spin_orbit_eV": null}, "ground_state": {"method": "r²SCAN+rVV10", "program": "dft", "energy_above_hull_meV_per_atom": 140, "band_gap_eV": 0.91, "band_gap_with_spin_orbit_eV": 1.16, "magnetic_order": "antiferromagnetic", "kind_of_order_is_decided_in_this_method": false}, "notes_on_the_results": {"notes": ["HSE06 with spin–orbit coupling isn't set up here for magnets. The change that the coupling makes in r²SCAN+rVV10 would leave a gap of 2.27 eV, but what it does to this partly filled shell there needn't hold in HSE06.", "The remaining notes are on the crystal's structure and ground state.", "The ground state's moments on plutonium are the spins alone, without the orbital moments that spin–orbit coupling brings. The real moments on plutonium, and their order, may be quite different, or they may vanish.", "The magnetic order is undecided, since the lowest states are too close to rank with confidence. The spins lie 7.4 Å or more apart and hardly couple, so they would be paramagnetic at all but the lowest temperatures.", "A distortion to a lower symmetry shifts atoms by up to 0.02 Å, which is averaged out in the structure that is given."]}, "run_times": {"this_property": ["HSE06 single point with band energies, with its SCF unconverged, 2 runs (16 atoms, 15 k-points, bands at 8 k-points, spin-polarised): 96 s to 3.0 min each on 16 vCPUs (Intel Xeon).", "PBEsol+U single point, 2 runs (16 atoms, 4 k-points, spin-polarised): 20 to 33 s each on 4 vCPUs (Intel Xeon).", "PBEsol+U search for the lowest filling of the orbitals (16 atoms, 4 k-points, spin-polarised, light settings): 1.7 min on 4 vCPUs (Intel Xeon).", "HSE06 single point (16 atoms, 15 k-points, spin-polarised): 18 min on 16 vCPUs (Intel Xeon).", "HSE06 single point with band energies (16 atoms, 15 k-points, bands at 8 k-points, spin-polarised): 17 min on 16 vCPUs (Intel Xeon).", "Together these used 11 vCPU-hours."]}}